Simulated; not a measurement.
{"formula": "Mg2PN3", "space_group": "Cmc2_1", "property": "electronic permittivity and Born charges", "method": {"name": "HSE06 perturbation theory, with the ions held, on the structure from r²SCAN", "program": "dft", "known_error": "In our tests of HSE06 on 19 crystals without moments, the electronic permittivity was typically 2% from the measured one, and at worst 35% too low."}, "notes": ["The indices and the reflectance, at normal incidence, hold well below the gap and above the vibrations, and the polarisability is by Clausius and Mossotti's relation. A single permittivity is a mean over directions, and the single index and the reflectance follow from the mean electronic permittivity. The principal indices are listed lowest first, and the birefringence is their spread.", "Tensors have x along a and y in the plane of a and b, and a Born tensor is that of the atom at its site's listed position, with a row for each direction of the field. An element's sites are numbered in the structure's order.", "The structure's stability wasn't tested in HSE06.", "The remaining notes are on the crystal's structure and ground state.", "The gap in r²SCAN is typically 20 to 30% too narrow, by our tests."], "values": {"electronic_permittivity": 3.9, "refractive_index": 1.97, "principal_refractive_indices": [1.964, 1.967, 1.991], "birefringence": 0.027, "reflectance_below_the_gap": 0.107, "electronic_polarisability_Å3_per_formula_unit": 7.59, "electronic_permittivity_tensor": [[3.87, 0, 0], [0, 3.86, 0], [0, 0, 3.96]], "born_charges_e": [{"site": "Mg", "mean": 1.99, "tensor": [[1.95, 0.13, 0.01], [-0.13, 1.92, 0.03], [-0.04, 0.06, 2.1]]}, {"site": "P", "mean": 3.47, "tensor": [[3.52, 0, 0], [0, 3.49, -0.44], [0, 0.28, 3.4]]}, {"site": "N1", "mean": -2.5, "tensor": [[-1.63, 0, 0], [0, -2.69, 0.7], [0, 0.81, -3.18]]}, {"site": "N2", "mean": -2.47, "tensor": [[-2.89, 0.38, -0.18], [0.59, -2.31, 0.19], [-0.17, 0.04, -2.21]]}]}, "structure": {"cell": {"a": 9.724, "b": 5.653, "c": 4.707}, "sites": [["Mg", "8b", 0.1633, 0.1662, 0], ["P", "4a", 0, 0.338, 0.4778], ["N", "4a", 0, 0.3901, 0.1233], ["N", "8b", 0.1405, 0.1969, 0.5496]], "relaxed_in": "r²SCAN", "starting_structure": "a calculated one from the Materials Project"}, "ground_state": {"method": "r²SCAN", "program": "dft", "energy_above_hull_meV_per_atom": 0, "magnetic_order": "none"}, "run_times": {"this_property": ["HSE06 single point (12 atoms, 3×3×3 k-mesh): 11 s on 16 vCPUs (AMD EPYC).", "HSE06 DFPT permittivity and Born charges with their ground state (12 atoms, 3×3×3 k-mesh, 4×4×4 k-mesh for the field's response in a reduced basis, 3×3×3 k-mesh for the exact exchange in that response): 11 min on 16 vCPUs (AMD EPYC).", "Together these used 3.1 vCPU-hours."]}}